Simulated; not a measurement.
{"formula": "TiTcCoSn", "space_group": "F-43m", "property": "Bader charges", "method": {"name": "r²SCAN, with Bader's analysis of the density", "program": "our DFT code", "known_error": "In our tests on over 100 crystals, our DFT code's and VASP's mean charges of an element differed by 0.01 e in the median, and by about 0.3 e at most, in perchlorates, where our DFT code's match a calculation with all the electrons."}, "notes": ["A Bader charge is not an oxidation state: in a salt it's usually smaller, and in an alloy it also counts how the atoms share the space.", "Our own script averages the atoms' charges, and gives any maximum of the density on a bond between two like atoms of a non-metal or metalloid to those atoms.", "The values leave out spin–orbit coupling.", "The remaining notes are on the crystal's structure and ground state.", "r²SCAN puts the magnetic metals Cr, Fe and Co too low in energy beside many of their compounds, so one that has been made can seem unstable, most of all where that element is among its competing phases. r²SCAN puts grey tin, the reference for Sn, about 0.1 eV per atom too far below white tin, the metal (against the real difference in Mehl et al., arXiv:2010.07168). So a metal's formation energy can be about 0.1 eV too high for each Sn atom, as our fit to measured intermetallics also finds, with a wide scatter. That changes its energy above the hull only where elemental Sn is a competing phase.", "The ground state's two gaps alone don't show whether spin–orbit coupling has inverted the bands.", "r²SCAN can choose the wrong magnetic order, or give one to a crystal that really has none."], "caution": "The crystal's structure or ground state is in some doubt; see the notes after the results.", "structure": {"cell": {"a": 6.176}, "sites": [["Ti", "4a", 0, 0, 0], ["Tc", "4c", 0.25, 0.25, 0.25], ["Co", "4d", 0.75, 0.75, 0.75], ["Sn", "4b", 0.5, 0.5, 0.5]], "relaxed_in": "r²SCAN", "starting_structure": "a calculated one from the Open Quantum Materials Database"}, "values": {"mean_charges_e": {"Ti": 1.36, "Tc": -0.93, "Co": -0.58, "Sn": 0.14}, "mean_basin_volumes_Å3": {"Ti": 9.7, "Tc": 18.5, "Co": 14.1, "Sn": 16.6}}, "ground_state": {"method": "r²SCAN", "program": "our DFT code", "energy_above_hull_meV_per_atom": 47, "magnetic_order": "antiferromagnetic", "kind_of_order_is_decided_in_this_method": false}, "notes_on_the_results": {"notes": ["The remaining notes are on the crystal's structure and ground state.", "The magnetic order is undecided, since the lowest states are too close to rank with confidence. Only some starts reach its moments, and DFT often gives such a metal moments that the real one lacks, so this one's may not be real.", "Calculated moments can open a gap as narrow as this crystal's in one that is really a metal, as r²SCAN's do in TaSe₂, though a real gap may also be wider."]}, "run_times": {"this_property": ["Our DFT code, r²SCAN single point with Bader charges (8 atoms, 2,048 k-points, spin-polarised): 1.9 min on 16 vCPUs (Intel Xeon)."]}}